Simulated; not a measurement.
{"formula": "FrCoVF6", "space_group": "C2/m", "property": "orbital make-up of the electronic states", "method": {"name": "r²SCAN+U (U = 2.3 eV on Co and 1 eV on V), with Löwdin's projections of the states", "program": "our DFT code", "known_error": "In our tests on eleven compounds of Cr to Ni, VASP's U, which acts on other orbitals than our DFT code's, gave the d states 1 to 9 points more of the valence edge, in one made the lowest empty state another band's, and moved the d states' centre up by up to 0.4 eV and the anion's p down by up to 0.6 in the five where those were compared, while another choice of orbitals often changes a share by 10 to 60% of itself."}, "notes": ["Our DFT code projects the states on free atoms' orbitals, made orthogonal by Löwdin's method, and our own script averages over energy, so counts and shares are approximate.", "A shell's centre is the mean energy of the middle 80% of its filled states, over all its element's atoms, and its marks are the means around their 10% and 90% points. Its count includes its share of the bonds, so a formally empty shell has one too.", "What a shell has below the lowest energy that is counted, as in the 2s bands of N, O and F, is left out, so its count can be short.", "Energies are from the valence-band top, and states are counted down to −12 eV. A shell may have gaps between its marks, so its centre is a mean and needn't be a level. Weight in a distant band can pull a mark far out, and the centre too.", "The U lowers the filled states of the shell that it acts on and raises the empty ones, so these figures depend on its size.", "The shares of the highest filled and the lowest empty state are means over any states that are degenerate with them. Those within 0.3 eV can differ, since a flatter band nearby can outweigh that state.", "The rest of the states lies in shells that aren't named, such as most elements' outer s, or in no orbital, as between the atoms. Most metals' empty p shells aren't projected on, so their neighbours' counts and shares take in part of that weight.", "The values leave out spin–orbit coupling.", "The remaining notes are on the crystal's structure and ground state.", "Nearly all the compounds of Fr from which the hull is built are copies of like elements' compounds, so a missing competing phase is likelier than usual.", "In our tests on five chlorides and bromides, the gap in r²SCAN with a U was up to 1.5 eV too narrow. We have tested no fluoride, whose gap may be several eV too narrow.", "r²SCAN+U can choose the wrong magnetic order, or give one to a crystal that really has none.", "With a U, an order of the d orbitals can distort a crystal far more than it really does."], "caution": "The crystal's structure or ground state is in some doubt; see the notes after the results.", "values": {"filled_shells": {"Co 3d": {"electrons_per_atom": 7.1, "centre_eV": -2.9, "lower_mark_eV": -6.2, "upper_mark_eV": -0.9}, "V 3d": {"electrons_per_atom": 2.9, "centre_eV": -2.52, "lower_mark_eV": -6.6, "upper_mark_eV": -0.2}, "F 2p": {"electrons_per_atom": 5.7, "centre_eV": -4.99, "lower_mark_eV": -6.7, "upper_mark_eV": -3.5}}, "shares_within_0.3_eV_of_the_valence_band_top_percent": {"V 3d": 78, "F 2p": 18, "Co 3d": 2, "the rest": 2}, "shares_within_0.3_eV_of_the_conduction_band_bottom_percent": {"V 3d": 86, "F 2p": 11, "Co 3d": 1, "the rest": 2}, "shares_of_the_highest_filled_state_percent": {"V 3d": 78, "F 2p": 20, "the rest": 2}, "shares_of_the_lowest_empty_state_percent": {"V 3d": 86, "F 2p": 10, "Co 3d": 2, "the rest": 1}, "other_spins_edge_below_the_valence_band_top_eV": 1.2, "other_spins_edge_above_the_conduction_band_bottom_eV": 1.27, "top_and_bottom_have_opposite_spins": false}, "structure": {"cell": {"a": 12.878, "b": 7.361, "c": 7.492, "beta": 125.45}, "sites": [["Fr", "4i", 0.3782, 0, 0.631], ["Co", "4e", 0.25, 0.25, 0], ["V", "2a", 0, 0, 0], ["V", "2c", 0, 0, 0.5], ["F", "4i", 0.0645, 0, 0.3144], ["F", "4i", 0.3233, 0, 0.0681], ["F", "8j", 0.1224, 0.1856, 0.0711], ["F", "8j", 0.1224, 0.1857, 0.6738]], "relaxed_in": "r²SCAN+U (U = 2.3 eV on Co and 1 eV on V)", "starting_structure": "a guess, made by putting other elements into another crystal's structure, with its cell estimated from like compounds, by learned potentials and a fit to DFT's volumes"}, "ground_state": {"method": "r²SCAN+U", "program": "our DFT code", "energy_above_hull_meV_per_atom": 0, "magnetic_order": "ferrimagnetic"}, "notes_on_the_results": {"notes": ["The remaining notes are on the crystal's structure and ground state.", "The crystal's relaxation began in space group Imma with 18 atoms in the primitive cell, and didn't keep that symmetry.", "The electrons with a U may settle in several states, and this is the lowest that a search found in this cell."]}, "run_times": {"this_property": ["Our DFT code, r²SCAN+U single point with density of states (18 atoms, 5×5×5 k-mesh, 11×11×11 k-mesh for the density of states, spin-polarised): 5.2 min on 16 vCPUs (Intel Xeon)."]}}